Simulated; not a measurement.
{"defect": "a vacancy of O", "passivant": "2 H", "place": "0.1 Å into the amorphous Al₂O₃ from interface 1, the upper cation-terminated (001) face of GaAs under Al₂O₃", "stack": "Al₂O₃ on Ga-terminated GaAs(001)", "series": ["the passivants of one O vacancy (at O107, a vacancy of O) in a stack of Al₂O₃ on Ga-terminated GaAs(001), by the passivant"], "model": "The clean cell has 257 atoms and is 11.3 × 11.3 Å in the plane. It repeats 18 Å of GaAs and 13 Å of amorphous Al₂O₃, with no vacuum. The cell is a periodic stack of 18 Å of GaAs(001), at its own r²SCAN lattice in the plane, and 13 Å of amorphous Al₂O₃, of about 3.2 g/cm³. The channel's two faces have 31 Ga–O and 2 Ga–H bonds. The film has just enough oxygen to close every shell. The learned potentials NEP89 and PET-MAD melted the film and cooled it over about 140 ps, with restraints that kept the faces' chosen bonds, the layers and a small dipole, and kept it from crystallising. It was chosen from several such quenches for a clean gap and a weak field in the channel, in r²SCAN. r²SCAN made and undid 24 defects in it, to let it settle, and relaxed its atoms and its period. A real interface has many local structures, and this is only one model.", "method": "Plane-wave PAW DFT in our DFT code, with waves that fade out about a cutoff of 510 eV and end at 561, the one k-point (¼, ¼, ¼) and 0.01 eV of Gaussian smearing. The meta-GGA r²SCAN and the screened hybrid HSE06 each relaxed all the atoms, at a fixed lattice. The learned potential PET-MAD, which knows no charge, relaxed 56 starts of the bare defect and 60 with the passivant, and proposed their forms. Rough neutral single points, and then the relaxed states' orbitals, suggested which charges could be stable with the Fermi level between about -1.6 and 2.7 eV on HSE06's scale below. No charge past ±4 was tried, nor past ±2 in a cell that differs from the clean one only by an O atom or an added H. r²SCAN relaxed the likeliest forms, and any that were built by rule, with the charge +2, +1, 0, −1 or −2 when bare and +4, +3, +2, +1, 0, −1 or −2 with the passivant. In each charge that the bare defect or the passivated one held, it also relaxed any new form among the lowest two that another learned potential found from those forms and 32 or more distortions. For the bare and the passivated defect that search had two rounds, whose starts and forms are counted together, repeats included. The second had more and other distortions, and handed up to twice as many forms to r²SCAN. HSE06 relaxed the lowest of them, and further starts. Each charge's lowest state was then solved again with a free spin and a search for lower electronic states. A charge counts only if it stays at the defect, and its periodic images are removed by this study's own solution of Komsa and Pasquarello's model for layered dielectrics. The single points are only of the charges that HSE06 holds. So small a cell can't show a shallow level. A layer's band edges are calculated apart, in the same functional on a k-mesh, and lined up by the potential at its inner atoms. They are the bulk material's, and lack a thin layer's confinement, though a monolayer's are those of the lone sheet. A crystal's have r²SCAN's shift from spin–orbit coupling, which nothing else has, and a glass's lie in the tails of its bands. No energy has vibrations or temperature.", "known_errors": "Against 10 measured activation energies of H₂'s reaction with dangling bonds and of the H's loss, with zero-point terms, HSE06 was 0.35 eV off on average (16% of their size). That missed our marks, but beat predicting no change between like cases. The others' mean misses were: HISS 0.36 eV (17%), r²SCAN 0.39 eV (18%). At the Si and Ge of a channel, its barriers counted from H₂ in the gas were on average 0.33 eV too low (21%), and its energies to free an H atom 0.48 eV too high (18%). Some of the measured barriers count from H₂ dissolved in the oxide, which could move that first error by 0.1 eV (6%) either way. Those are all in Si, SiGe, SiC or SiO₂, and no other material's, passivant's or step's energy was checked. r²SCAN's anharmonic X–H stretches were on average 2.6% from 12 measured ones, some of them on free surfaces. That failed our check, as it did no better between like cases than predicting no change. Against 10 measured levels of dangling bonds at Si and SiC under SiO₂, HSE06 was 0.58 eV off on average (28% of the gap). That failed our check, as it did no better between like cases than predicting no change. On Si its +1/0 levels were on average 0.31 eV too low (28%), and its 0/−1 levels 0.13 eV too high (12%). On SiC those of a C adatom over a second-layer C, which may not be the measured centre, were 2.01 eV too high (62%). Against 46 measured levels of main-group defects in bulk crystals, placed in the middle of such stacks' channels, HSE06 gave a value for 43, and was 0.13 eV off on average (7% of the gap). That missed our marks, but beat predicting no change between like cases. Against 24 measured levels of transition metals placed likewise, HSE06 was 0.18 eV off on average (13% of the gap). That passed our check. Against 9 measured levels in insulators, which are less surely assigned, HSE06 gave a value for 7, and was 0.54 eV off on average (8% of the insulator's calculated gap), mostly too low. That missed our marks, but beat predicting no change between like cases. Against 36 measured valence offsets at insulators, HSE06 was 0.73 eV off on average (36% of their size), mostly too low. That missed our marks, but beat predicting no change between like cases. HSE06's isotropic hyperfine couplings were a median of 22% from 9 measured ones. That missed our marks, but beat predicting no change between like cases. This stack's HSE06 barrier for holes from GaAs into amorphous Al₂O₃, as a mean over its interfaces, is 0.04 eV (1%) under the median of 3 laboratories' measurements, which span 0.7 eV. This stack's HSE06 barrier for electrons from the valence edge of GaAs into amorphous Al₂O₃, as a mean over its interfaces, is 0.83 eV (24%) under the median of 2 laboratories' measurements. A 4×4 k-mesh moved r²SCAN's formation energies of seven defects by up to 0.03 eV (about 1%) in a stack on Si that is 12 Å wide, and a Si vacancy's by 0.18 eV (about 5%) in one of 11 Å. The search for forms had one round unless the method says two, and it can miss a lower one, above all in a glass. After one round, a harder search put some charge over 0.1 eV lower in r²SCAN in 18 of 70 random defects, by 0.55 eV on average (19% of those formation energies) and up to 1.3. After two, a third round did so in 8 of 50 others, by 0.47 eV on average (23% of those formation energies) and up to 1.0. A state with fewer than two unpaired electrons had our DFT code's light search for lower electronic states, and its standard one lowered none of 180 such states. In 139 defects, VASP's r²SCAN levels on the same structures differed by 0.02 eV on average (0.8% of the first layer's HSE06 gap). In 73 cases drawn at random, a wider search from another seed found a passivated form over 0.1 eV lower in r²SCAN for 21, by up to 3.44 eV (74% of its binding energy). In 69 cases, VASP's r²SCAN binding energy on the same structures differed by 0.03 eV on average (0.5%).", "notes": ["In HSE06's charge +4 the passivant has left the vacancy's neighbours, and bonds only to O116 and O112. That charge's energies and levels are those of the open vacancy with the passivant beside it.", "In HSE06's charge +3 the passivant has left the vacancy's neighbours, and bonds only to O116 and O112. That charge's energies and levels are those of the open vacancy with the passivant beside it.", "The lone interstitial: In HSE06's charge +1 it brings the new bonds Al142–O227, O171–Al185, Al180–O221 and O214–H258.", "At a level outside the gap of GaAs, one of the two charges would in time give its carrier to those bands. It stays at the defect here, since this thin cell's gap is wider or its own atoms hold it.", "Bare: In HSE06 these atoms have left their sites in the clean stack, by up to 1.9 Å: in charge +2, Ga100, Al175 and Al201. The energies and levels of such a charge include that rearrangement.", "Bare: In charge 0 the atoms ended in different forms in HSE06 and r²SCAN, so part of their difference is one of structure.", "Bare: In HSE06's charge +2, +1 and 0 the stack has rebonded well beyond the defect, and an atom over 5 Å away has moved by over 1 Å. Its energy and levels include that rearrangement.", "Bare: No vacancy was annealed. An ionic glass can close up around an ionised one, so charge +2 may reach lower forms, which would raise its levels. In two bulk cells of amorphous IGZO, anneals gained 0.5 to 0.9 eV, though much of that may have been the glass's own ageing.", "Bare: The defect may have further levels in its own layer's wider gap, since a charge whose orbital lies in the bands of GaAs can't be kept on it here.", "Bare: A level within about 1 eV of an edge of amorphous Al₂O₃ may be that of a carrier which the glass traps by itself, beside the defect.", "With the passivant: In HSE06 these atoms have left their sites in the clean stack, by up to 1.7 Å: in charge +4 and +3, Al172, Al175 and Al201; in charge +2 and +1, Al172. The energies and levels of such a charge include that rearrangement.", "With the passivant: In HSE06's charge +4, +3 and −2 the stack has rebonded well beyond the defect, and an atom over 5 Å away has moved by over 1 Å. Its energy and levels include that rearrangement.", "With the passivant: The defect may have further levels in its own layer's wider gap, since a charge whose orbital lies in the bands of GaAs can't be kept on it here."], "conventions": "Edges, levels and orbitals count from each functional's own valence edge of GaAs, where that layer comes nearest to the bare defect, though a lone interstitial inside that layer counts from the edge at its own place. A built-in field makes that edge vary with depth, which moves any energy that changes the charge. A binding energy is what it takes to remove the passivant, and a reaction energy is negative where passivation gives energy off. An energy at an edge or at mid-gap has the Fermi level there in GaAs, and each defect in its lowest held charge. Atoms keep their numbers in the clean stack, added ones follow those, and z runs across the layers. Each near atom is at its periodic image nearest the defect, so a bond may cross the cell's edge. An IAO charge is an atom's charge in our DFT code's intrinsic atomic orbitals.", "band_edges_eV": {"HSE06": {"GaAs": {"valence": 0.0, "conduction": 1.25}, "amorphous Al₂O₃": {"valence": -2.76, "conduction": 2.67}}, "HISS": {"GaAs": {"valence": 0.0, "conduction": 1.62}, "amorphous Al₂O₃": {"valence": -3.27, "conduction": 3.24}}, "TASK": {"GaAs": {"valence": 0.0, "conduction": 1.56}, "amorphous Al₂O₃": {"valence": -2.35, "conduction": 3.77}}, "r²SCAN": {"GaAs": {"valence": 0.0}, "amorphous Al₂O₃": {"valence": -2.14, "conduction": 2.23}}, "G₀W₀ from HSE06, in the bulk crystal, on HSE06's scale, with no like correction to the defect's levels": {"known_error": "G₀W₀'s edges aren't shown to be better than the hybrids'. It has no vertex terms or vibrations, its gap of Si is 1.41 eV, or 26% over the 1.12 measured at room temperature, and a start from r²SCAN made seven crystals' gaps 6 to 15% narrower.", "GaAs": {"valence": -0.58, "conduction": 0.91}}}, "binding_energy_eV": {"against 2 free H atoms": {"with both in charge +2": {"HSE06": 3.66, "HISS": 3.71, "r²SCAN": 3.85}, "with both in charge +1": {"HSE06": 3.56, "HISS": 3.5, "r²SCAN": 3.76}, "with both in charge 0": {"HSE06": 4.38, "HISS": 4.54, "r²SCAN": 4.73}, "with both in charge −1": {"HSE06": 4.59, "HISS": 4.81, "r²SCAN": 4.81}, "with both in charge −2": {"HSE06": 5.28, "HISS": 5.69, "r²SCAN": 5.38}, "at the valence edge": {"HSE06": 4.39, "HISS": 4.74, "r²SCAN": 3.97}, "at mid-gap": {"HSE06": 3.66, "HISS": 3.71, "r²SCAN": 3.85}, "at the conduction edge": {"HSE06": 4.29, "HISS": 4.72, "r²SCAN": 4.24}}, "against 2 separate atoms of interstitial H, as found at one place 5.5 Å into the amorphous Al₂O₃": {"at the valence edge, where HSE06 gives that the charge +1": {"HSE06": -0.49, "r²SCAN": -0.35}, "at mid-gap, where HSE06 gives that the charge +1": {"HSE06": 0.03, "r²SCAN": 0.38}}}, "reaction_energy_at_mid-gap_eV": {"exchanging atoms with H₂ molecules": {"r²SCAN": 0.82}}, "effect on the gap of GaAs": {"bare, it has the charge +2 across the gap, as a fixed charge or an ionised donor; with the passivant, it has a deep level in the gap, but in charge +4 the passivant has left the vacancy": ["HSE06", "r²SCAN"], "bare, it has a deep level in the gap; with the passivant, it has a deep level in the gap, but in charge +4 the passivant has left the vacancy": ["HISS"], "bare, it has a deep level in the gap; with the passivant, it has a deep level in the gap": ["TASK"]}, "lowest_held_charges_as_the_Fermi_level_rises_through_that_gap": {"bare": {"HSE06": ["+2"], "HISS": ["+2", "0"], "r²SCAN": ["+2"]}, "passivated": {"HSE06": ["+4", "+2", "0"], "HISS": ["+4", "+2", "0", "−2"], "TASK": ["+2", "0", "−2"], "r²SCAN": ["+4", "+2", "0"]}}, "charge_transition_levels_eV": {"bare": {"+2/0": {"r²SCAN": 1.1}, "+1/0, which are never the lowest together in HSE06": {"HSE06": 0.98, "HISS": 1.27, "TASK": 0.93}, "0/−1, which are never the lowest together in HSE06": {"r²SCAN": 1.64}, "0/−2": {"HSE06": 1.79, "HISS": 2.1, "TASK": 1.69, "r²SCAN": 1.42}, "−1/−2, which are never the lowest together in HSE06": {"HSE06": 1.46, "HISS": 1.68, "TASK": 1.53, "r²SCAN": 1.2}}, "passivated": {"+3/+2, which are never the lowest together in HSE06": {"r²SCAN": -0.24}, "+2/+1, which are never the lowest together in HSE06": {"HSE06": 1.72, "r²SCAN": 1.44}, "+2/0": {"HSE06": 0.93, "HISS": 1.07}, "+1/0, which are never the lowest together in HSE06": {"HSE06": 0.15, "HISS": 0.23, "TASK": -0.45, "r²SCAN": -0.12}, "0/−1, which are never the lowest together in HSE06": {"HISS": 2.25, "TASK": 1.97, "r²SCAN": 1.56}, "0/−2": {"HSE06": 1.34, "HISS": 1.53, "TASK": 1.28, "r²SCAN": 1.09}}}, "agreement_of_the_functionals": {"spread_of_the_binding_energy_at_mid-gap": "0.19 eV, or 5% of HSE06's binding energy", "all_give_the_reaction_with_the_elements_one_sign": true}, "bare_at_mid-gap_in_HSE06": [{"charge": "+2", "net_spin_moment_mu_B": 0, "atoms": [{"atom": "Al172", "bonds_angstrom": {"O109": 1.733, "O206": 1.77, "O116": 1.808, "O234": 1.813}, "bond_angles_degrees": [94.8, 97.4, 109.2, 110.2, 119.2, 121.6], "iao_charge": 1.36, "iao_charge_in_the_clean_stack": 1.33}, {"atom": "Ga99", "bonds_angstrom": {"O111": 1.879, "O114": 1.961, "As89": 2.454, "As96": 2.579}, "bond_angles_degrees": [78.7, 98.1, 105.8, 110.4, 128.9, 139.7], "iao_charge": 0.69, "iao_charge_in_the_clean_stack": 0.68}, {"atom": "Ga100", "bonds_angstrom": {"O112": 1.888, "O113": 1.927, "O222": 1.959, "As91": 2.422}, "bond_angles_degrees": [81.1, 81.3, 92.2, 103.1, 130.3, 147.4], "iao_charge": 0.83, "iao_charge_in_the_clean_stack": 0.82}, {"atom": "As92", "bonds_angstrom": {"Ga103": 2.381, "Ga87": 2.424, "Ga84": 2.433}, "bond_angles_degrees": [97.5, 100.9, 106.0], "iao_charge": -0.19, "iao_charge_in_the_clean_stack": -0.12}, {"atom": "O112", "bonds_angstrom": {"Al201": 1.801, "Ga100": 1.888, "Al175": 1.935}, "bond_angles_degrees": [92.0, 92.9, 94.5], "iao_charge_in_the_clean_stack": -0.86}, {"atom": "Al137", "bonds_angstrom": {"O211": 1.746, "O106": 1.784, "O251": 1.798, "O179": 1.799}, "bond_angles_degrees": [93.9, 98.2, 105.9, 109.1, 115.1, 128.5], "iao_charge_in_the_clean_stack": 1.29}, {"atom": "O113", "bonds_angstrom": {"Al175": 1.751, "Ga101": 1.85, "Ga100": 1.927}, "bond_angles_degrees": [97.7, 125.4, 131.0], "iao_charge": -0.8}, {"atom": "Al201", "bonds_angstrom": {"O222": 1.786, "O112": 1.801, "O227": 1.802, "O234": 1.879, "O237": 1.99}, "iao_charge": 1.33, "iao_charge_in_the_clean_stack": 1.27}], "distances_across_the_defect_angstrom": {"Al172–Ga100": 4.2, "Al172–Ga99": 5.22, "Ga99–Ga100": 6.2}, "new_bonds_angstrom": {"Ga99–O114": 1.96, "Ga100–O113": 1.93, "O112–Al175": 1.94, "O140–Al203": 2.14, "Al159–O164": 2.01, "Al159–O256": 1.85, "O168–Al170": 1.87, "O168–Al215": 1.94, "O171–Al185": 2.03, "Al172–O206": 1.77, "Al175–O251": 1.84, "Al200–O233": 2.21, "Al201–O234": 1.88}, "broken_bonds_angstrom": {"As92–Ga100": 3.12, "O112–Al137": 2.84, "O113–Al201": 3.43, "O114–Al200": 3.72, "Al141–O214": 2.63, "Al159–O234": 3.68, "O160–Al217": 2.84, "O168–Al192": 3.2, "Al175–O233": 3.23, "Al180–O208": 2.59, "Al181–O211": 2.55, "O189–Al240": 3.37, "Al201–O251": 3.41, "O206–Al215": 3.01}, "largest_move_of_a_host_atom_angstrom": {"within 5 Å": 1.56, "beyond": 1.92}, "included_correction_for_periodic_images_eV": 0.16}], "passivated_in_HSE06": [{"charge": "+4", "net_spin_moment_mu_B": 0, "atoms": [{"atom": "H258", "bonds_angstrom": {"O116": 0.97}, "iao_charge": 0.39}, {"atom": "H259", "bonds_angstrom": {"O112": 0.96}, "iao_charge": 0.41}, {"atom": "Al172", "bonds_angstrom": {"O206": 1.776, "O109": 1.801, "O234": 1.82, "O222": 1.854, "O116": 1.963}, "iao_charge": 1.34, "iao_charge_in_the_clean_stack": 1.33}, {"atom": "Ga99", "bonds_angstrom": {"O111": 1.881, "O114": 1.938, "As89": 2.445, "As96": 2.636}, "bond_angles_degrees": [80.9, 97.2, 106.2, 111.2, 128.6, 137.5], "iao_charge": 0.68, "iao_charge_in_the_clean_stack": 0.68}, {"atom": "Ga100", "bonds_angstrom": {"O112": 1.895, "O113": 1.98, "As91": 2.446, "As92": 2.463}, "bond_angles_degrees": [88.3, 103.4, 103.8, 118.3, 119.6, 122.2], "iao_charge": 0.67, "iao_charge_in_the_clean_stack": 0.82}, {"atom": "O222", "bonds_angstrom": {"Al215": 1.769, "Al201": 1.783, "Al172": 1.854}, "bond_angles_degrees": [92.2, 99.6, 147.1], "iao_charge": -0.92}, {"atom": "Ga104", "bonds_angstrom": {"O106": 1.879, "As95": 2.409, "As96": 2.437}, "bond_angles_degrees": [116.6, 120.4, 120.8], "iao_charge": 0.56, "iao_charge_in_the_clean_stack": 0.69}, {"atom": "O116", "bonds_angstrom": {"H258": 0.97, "Al246": 1.821, "Al172": 1.963}, "bond_angles_degrees": [115.3, 119.4, 121.8], "iao_charge": -0.78, "iao_charge_in_the_clean_stack": -0.84}], "distances_across_the_defect_angstrom": {"Al172–Ga100": 4.42, "Al172–Ga99": 5.5, "Ga99–Ga100": 5.9}, "new_bonds_angstrom": {"Ga99–O114": 1.94, "Ga100–O113": 1.98, "O112–H259": 0.96, "O116–H258": 0.97, "O140–Al203": 2.17, "Al159–O164": 1.99, "Al159–O256": 1.86, "O168–Al170": 1.87, "O168–Al215": 1.86, "O171–Al185": 1.98, "Al172–O206": 1.78, "Al172–O222": 1.85, "Al175–O251": 1.8, "Al200–O233": 2.09, "Al201–O234": 1.82}, "broken_bonds_angstrom": {"Ga100–O222": 3.26, "Ga104–O116": 3.36, "O112–Al137": 3.45, "O113–Al201": 3.38, "O114–Al200": 3.66, "Al146–O196": 2.36, "Al159–O234": 3.47, "O160–Al217": 2.85, "O168–Al192": 3.15, "Al175–O233": 3.09, "Al180–O208": 2.36, "Al181–O211": 2.49, "O189–Al240": 3.17, "Al201–O251": 3.54, "O206–Al215": 2.92, "O237–Al247": 2.61, "Al247–O251": 2.5}, "largest_move_of_a_host_atom_angstrom": {"within 5 Å": 1.71, "beyond": 1.27}, "included_correction_for_periodic_images_eV": 0.78}, {"charge": "+3", "net_spin_moment_mu_B": 1, "atoms": [{"atom": "H258", "bonds_angstrom": {"O116": 0.974}, "iao_charge": 0.39}, {"atom": "H259", "bonds_angstrom": {"O112": 0.96}, "iao_charge": 0.41}, {"atom": "Al172", "bonds_angstrom": {"O206": 1.782, "O109": 1.799, "O234": 1.821, "O222": 1.86, "O116": 1.946}, "iao_charge": 1.34, "iao_charge_in_the_clean_stack": 1.33}, {"atom": "Ga99", "bonds_angstrom": {"O111": 1.897, "O114": 1.964, "As89": 2.45, "As96": 2.57}, "bond_angles_degrees": [79.6, 98.9, 105.9, 111.7, 127.4, 137.5], "iao_charge": 0.65, "iao_charge_in_the_clean_stack": 0.68}, {"atom": "Ga100", "bonds_angstrom": {"O112": 1.903, "O113": 1.978, "As91": 2.446, "As92": 2.462}, "bond_angles_degrees": [88.4, 103.4, 103.8, 117.6, 120.3, 122.1], "iao_charge": 0.66, "iao_charge_in_the_clean_stack": 0.82}, {"atom": "Ga104", "bonds_angstrom": {"O106": 1.941, "As95": 2.463, "As96": 2.521}, "bond_angles_degrees": [116.3, 116.4, 123.1], "iao_charge": 0.34, "iao_charge_in_the_clean_stack": 0.69}, {"atom": "O222", "bonds_angstrom": {"Al215": 1.768, "Al201": 1.776, "Al172": 1.86}, "bond_angles_degrees": [92.1, 99.6, 148.0], "iao_charge": -0.92}, {"atom": "O116", "bonds_angstrom": {"H258": 0.974, "Al246": 1.814, "Al172": 1.946}, "bond_angles_degrees": [117.2, 120.0, 122.5], "iao_charge": -0.78, "iao_charge_in_the_clean_stack": -0.84}], "distances_across_the_defect_angstrom": {"Al172–Ga100": 4.44, "Al172–Ga99": 5.47, "Ga99–Ga100": 5.87}, "new_bonds_angstrom": {"Ga99–O114": 1.96, "Ga100–O113": 1.98, "O112–H259": 0.96, "O116–H258": 0.97, "O140–Al203": 2.17, "Al159–O164": 2.0, "Al159–O256": 1.86, "O168–Al170": 1.86, "O168–Al215": 1.87, "O171–Al185": 1.98, "Al172–O206": 1.78, "Al172–O222": 1.86, "Al175–O251": 1.81, "Al200–O233": 2.1, "Al201–O234": 1.82}, "broken_bonds_angstrom": {"Ga100–O222": 3.27, "Ga104–O116": 3.73, "O112–Al137": 3.45, "O113–Al201": 3.38, "O114–Al200": 3.66, "Al146–O196": 2.33, "Al159–O234": 3.46, "O160–Al217": 2.86, "O168–Al192": 3.13, "Al175–O233": 3.1, "Al180–O208": 2.34, "Al181–O211": 2.44, "O189–Al240": 3.17, "Al201–O251": 3.5, "O206–Al215": 2.92, "O237–Al247": 2.52}, "largest_move_of_a_host_atom_angstrom": {"within 5 Å": 1.71, "beyond": 1.26}, "hirshfeld_spins": {"As96": 0.09, "As95": 0.09, "O106": 0.04}, "hyperfine_couplings_MHz": [{"atom": "Ga104", "isotope": "Ga-69", "isotropic": 2938.5, "principal_values": [2889.3, 2891.5, 3034.7]}, {"atom": "As95", "isotope": "As-75", "isotropic": 377.3, "principal_values": [352.0, 361.2, 418.8]}, {"atom": "As96", "isotope": "As-75", "isotropic": 348.6, "principal_values": [319.1, 329.1, 397.5]}, {"atom": "Ga101", "isotope": "Ga-69", "isotropic": 259.1, "principal_values": [249.5, 250.4, 277.4]}], "localised_orbitals": [{"eV": 0.13, "spin": "up", "filling": 1.0, "share_on_the_near_atoms": 0.44, "largest_shares": {"Ga104": 0.26, "As96": 0.09, "As95": 0.08}}, {"eV": 0.97, "spin": "down", "filling": 0.0, "share_on_the_near_atoms": 0.36, "largest_shares": {"As95": 0.07, "As96": 0.07, "Ga99": 0.06}}], "included_correction_for_periodic_images_eV": 0.42}, {"charge": "+2", "net_spin_moment_mu_B": 0, "atoms": [{"atom": "H258", "bonds_angstrom": {"O116": 0.974}, "iao_charge": 0.4}, {"atom": "H259", "bonds_angstrom": {"Ga100": 1.706, "Al172": 1.737}, "bond_angles_degrees": [117.4]}, {"atom": "Al172", "bonds_angstrom": {"H259": 1.737, "O222": 1.762, "O234": 1.809, "O109": 1.888, "O135": 1.949}, "iao_charge": 1.24, "iao_charge_in_the_clean_stack": 1.33}, {"atom": "Ga99", "bonds_angstrom": {"O111": 1.86, "O114": 1.954, "As89": 2.431, "As96": 2.454}, "bond_angles_degrees": [82.0, 109.7, 110.0, 112.7, 113.1, 126.6], "iao_charge": 0.65, "iao_charge_in_the_clean_stack": 0.68}, {"atom": "Ga100", "bonds_angstrom": {"H259": 1.706, "O112": 1.854, "As92": 2.37, "As91": 2.511}, "bond_angles_degrees": [89.2, 102.4, 104.9, 105.0, 120.3, 136.7], "iao_charge": 0.52, "iao_charge_in_the_clean_stack": 0.82}, {"atom": "O222", "bonds_angstrom": {"Al172": 1.762, "Al215": 1.826, "Al201": 1.831}, "bond_angles_degrees": [95.4, 125.5, 138.5], "iao_charge": -0.9}, {"atom": "O114", "bonds_angstrom": {"Al167": 1.806, "Ga102": 1.891, "Ga99": 1.954}, "bond_angles_degrees": [97.1, 124.2, 135.7], "iao_charge_in_the_clean_stack": -0.86}, {"atom": "Al200", "bonds_angstrom": {"O152": 1.761, "O155": 1.772, "O105": 1.778, "O242": 1.788}, "bond_angles_degrees": [96.5, 103.3, 112.8, 113.0, 113.3, 116.5], "iao_charge": 1.34, "iao_charge_in_the_clean_stack": 1.32}], "distances_across_the_defect_angstrom": {"Al172–Ga100": 2.94, "Al172–Ga99": 4.51, "Ga99–Ga100": 4.8}, "new_bonds_angstrom": {"Ga99–O114": 1.95, "Ga100–H259": 1.71, "O116–H258": 0.97, "O135–Al172": 1.95, "Al172–O222": 1.76, "Al172–H259": 1.74}, "broken_bonds_angstrom": {"Ga100–O222": 3.14, "O114–Al200": 3.14, "O116–Al172": 3.46, "O135–Al192": 2.53, "Al247–O251": 2.51}, "largest_move_of_a_host_atom_angstrom": {"within 5 Å": 1.56, "beyond": 0.32}, "included_correction_for_periodic_images_eV": 0.21, "near_atoms_angstrom": {"H259": [0.62, 0.28, 0.16], "Al172": [0.14, 1.19, 1.56], "Ga100": [2.05, 0.77, -0.64], "O135": [0.78, -0.4, 2.49], "O109": [-0.89, 2.54, 0.73], "O111": [-2.31, 1.18], "Ga99": [-1.57, -2.39, -0.61], "H258": [-2.55, 1.24, 0.96], "As91": [0.67, 2.28, -2.1], "O234": [-1.12, 1.11, 2.85], "As96": [-2.58, -0.58, -1.92], "O222": [1.29, 2.48, 1.89], "O116": [-3.24, 0.56, 1.08], "O112": [3.3, 0.98, 0.71], "Ga83": [-1.04, 0.89, -3.31], "Al192": [-2.87, 2.28], "As92": [3.15, -0.7, -2.14], "As89": [0.17, -3.48, -1.91], "Al150": [2.37, -0.76, 3.21], "O110": [1.66, -3.67, 1.16], "Al215": [0.05, 3.82, 1.86], "Al201": [3.11, 2.29, 1.94], "Ga104": [-4.34, 0.43, -0.54], "O114": [-2.89, -3.64, 0.11], "Al167": [-2.31, -3.61, 1.82], "Ga102": [-3.93, -4.8, -0.95], "O152": [-3.33, -5.15, 2.25], "O242": [5.41, -3.72, 2.19], "Al200": [-5.03, -5.21, 1.78], "O105": [-5.26, 5.6, 0.1], "O155": [-5.6, 4.62, 2.54]}}, {"charge": "+1", "net_spin_moment_mu_B": 1, "atoms": [{"atom": "H258", "bonds_angstrom": {"O116": 0.972}, "iao_charge": 0.4}, {"atom": "H259", "bonds_angstrom": {"Ga100": 1.691, "Al172": 1.735}, "bond_angles_degrees": [117.7], "iao_charge": -0.16}, {"atom": "Al172", "bonds_angstrom": {"H259": 1.735, "O222": 1.764, "O234": 1.813, "O109": 1.89, "O135": 1.934}, "iao_charge": 1.22, "iao_charge_in_the_clean_stack": 1.33}, {"atom": "Ga99", "bonds_angstrom": {"O111": 1.881, "As89": 2.462, "As96": 2.505}, "bond_angles_degrees": [103.0, 108.0, 128.3], "iao_charge": 0.31, "iao_charge_in_the_clean_stack": 0.68}, {"atom": "Ga100", "bonds_angstrom": {"H259": 1.691, "O112": 1.858, "As92": 2.376, "As91": 2.533}, "bond_angles_degrees": [88.5, 101.8, 104.7, 105.4, 119.5, 138.6], "iao_charge": 0.5, "iao_charge_in_the_clean_stack": 0.82}, {"atom": "O222", "bonds_angstrom": {"Al172": 1.764, "Al215": 1.828, "Al201": 1.836}, "bond_angles_degrees": [94.9, 125.2, 138.8], "iao_charge": -0.9}, {"atom": "O116", "bonds_angstrom": {"H258": 0.972, "Al246": 1.833, "Ga104": 1.967}, "bond_angles_degrees": [109.9, 112.2, 131.4], "iao_charge": -0.74, "iao_charge_in_the_clean_stack": -0.84}, {"atom": "O135", "bonds_angstrom": {"Al150": 1.782, "Al240": 1.82, "Al172": 1.934}, "bond_angles_degrees": [94.7, 113.4, 131.3], "iao_charge": -0.88, "iao_charge_in_the_clean_stack": -0.89}], "distances_across_the_defect_angstrom": {"Al172–Ga100": 2.93, "Al172–Ga99": 3.75, "Ga99–Ga100": 3.9}, "new_bonds_angstrom": {"Ga100–H259": 1.69, "O116–H258": 0.97, "O135–Al172": 1.93, "Al137–O227": 2.23, "Al172–O222": 1.76, "Al172–H259": 1.74}, "broken_bonds_angstrom": {"Ga100–O222": 3.15, "O116–Al172": 3.51, "O135–Al192": 2.68, "Al247–O251": 2.44}, "largest_move_of_a_host_atom_angstrom": {"within 5 Å": 1.59, "beyond": 0.24}, "hirshfeld_spins": {"Ga99": 0.38, "As96": 0.1, "As89": 0.07}, "hyperfine_couplings_MHz": [{"atom": "Ga99", "isotope": "Ga-69", "isotropic": 2632.1, "principal_values": [2555.3, 2560.2, 2780.9]}, {"atom": "As96", "isotope": "As-75", "isotropic": 359.4, "principal_values": [334.6, 338.9, 404.6]}, {"atom": "Ga100", "isotope": "Ga-69", "isotropic": 359.4, "principal_values": [350.6, 352.7, 375.0]}, {"atom": "As89", "isotope": "As-75", "isotropic": 195.6, "principal_values": [174.9, 179.3, 232.7]}], "localised_orbitals": [{"eV": 0.36, "spin": "up", "filling": 1.0, "share_on_the_near_atoms": 0.65, "largest_shares": {"Ga99": 0.3, "H259": 0.11, "As96": 0.1, "As89": 0.08}}, {"eV": 1.49, "spin": "down", "filling": 0.0, "share_on_the_near_atoms": 0.47, "largest_shares": {"Ga99": 0.2, "As96": 0.07, "H259": 0.06, "As89": 0.05}}], "included_correction_for_periodic_images_eV": 0.05}, {"charge": "0", "net_spin_moment_mu_B": 0, "atoms": [{"atom": "H258", "bonds_angstrom": {"Ga100": 1.539}, "iao_charge": -0.11}, {"atom": "H259", "bonds_angstrom": {"Al172": 1.554}, "iao_charge": -0.24}, {"atom": "Al172", "bonds_angstrom": {"H259": 1.554, "O109": 1.756, "O234": 1.809, "O116": 1.836}, "bond_angles_degrees": [91.2, 103.6, 108.6, 113.3, 114.8, 122.6], "iao_charge": 1.12, "iao_charge_in_the_clean_stack": 1.33}, {"atom": "Ga99", "bonds_angstrom": {"O111": 1.837, "O114": 1.985, "As89": 2.455, "As96": 2.456}, "bond_angles_degrees": [80.7, 108.1, 110.8, 112.6, 113.3, 128.7], "iao_charge": 0.67, "iao_charge_in_the_clean_stack": 0.68}, {"atom": "Ga100", "bonds_angstrom": {"H258": 1.539, "O112": 1.88, "As92": 2.398, "As91": 2.64}, "bond_angles_degrees": [99.1, 103.3, 105.3, 106.8, 114.3, 125.5], "iao_charge": 0.48, "iao_charge_in_the_clean_stack": 0.82}, {"atom": "O222", "bonds_angstrom": {"Al201": 1.713, "Al215": 1.725}, "bond_angles_degrees": [138.6], "iao_charge": -0.94}, {"atom": "O114", "bonds_angstrom": {"Al167": 1.816, "Ga102": 1.873, "Ga99": 1.985}, "bond_angles_degrees": [96.3, 125.5, 135.9], "iao_charge_in_the_clean_stack": -0.86}, {"atom": "Al200", "bonds_angstrom": {"O152": 1.769, "O105": 1.78, "O155": 1.79, "O242": 1.815}, "bond_angles_degrees": [97.1, 104.1, 111.4, 111.6, 113.6, 117.8], "iao_charge": 1.34, "iao_charge_in_the_clean_stack": 1.32}], "distances_across_the_defect_angstrom": {"Al172–Ga100": 3.87, "Al172–Ga99": 4.0, "Ga99–Ga100": 4.55}, "new_bonds_angstrom": {"Ga99–O114": 1.98, "Ga100–H258": 1.54, "Al172–H259": 1.55}, "broken_bonds_angstrom": {"Ga100–O222": 3.08, "O114–Al200": 3.21, "Al201–O251": 2.51}, "largest_move_of_a_host_atom_angstrom": {"within 5 Å": 1.02, "beyond": 0.3}, "included_correction_for_periodic_images_eV": 0.0}, {"charge": "−1", "net_spin_moment_mu_B": 1, "atoms": [{"atom": "H258", "bonds_angstrom": {"Ga99": 1.756, "Ga100": 1.76}, "bond_angles_degrees": [159.5], "iao_charge": -0.13}, {"atom": "H259", "bonds_angstrom": {"Al172": 1.558}, "iao_charge": -0.24}, {"atom": "Al172", "bonds_angstrom": {"H259": 1.558, "O109": 1.746, "O234": 1.795, "O116": 1.821}, "bond_angles_degrees": [93.0, 103.0, 110.4, 115.9, 116.1, 116.2], "iao_charge": 1.15, "iao_charge_in_the_clean_stack": 1.33}, {"atom": "Ga99", "bonds_angstrom": {"H258": 1.756, "O111": 1.863, "As89": 2.478, "As96": 2.508}, "bond_angles_degrees": [92.7, 105.8, 105.8, 108.7, 116.3, 122.5], "iao_charge": 0.45, "iao_charge_in_the_clean_stack": 0.68}, {"atom": "Ga100", "bonds_angstrom": {"H258": 1.76, "O112": 1.896, "As92": 2.44, "As91": 2.651}, "bond_angles_degrees": [93.6, 98.9, 99.6, 100.7, 125.0, 128.9], "iao_charge": 0.48, "iao_charge_in_the_clean_stack": 0.82}, {"atom": "O222", "bonds_angstrom": {"Al215": 1.721, "Al201": 1.723}, "bond_angles_degrees": [139.6], "iao_charge": -0.95}], "distances_across_the_defect_angstrom": {"Ga99–Ga100": 3.46, "Al172–Ga99": 3.49, "Al172–Ga100": 3.82}, "new_bonds_angstrom": {"Ga99–H258": 1.76, "Ga100–H258": 1.76, "Al172–H259": 1.56}, "broken_bonds_angstrom": {"Ga100–O222": 3.01}, "largest_move_of_a_host_atom_angstrom": {"within 5 Å": 0.69, "beyond": 0.23}, "hirshfeld_spins": {"Ga100": 0.19, "Ga99": 0.12, "As91": 0.04, "As89": 0.04}, "hyperfine_couplings_MHz": [{"atom": "Ga100", "isotope": "Ga-69", "isotropic": 2713.9, "principal_values": [2688.2, 2695.1, 2758.3]}, {"atom": "Ga99", "isotope": "Ga-69", "isotropic": 1649.5, "principal_values": [1625.0, 1628.4, 1695.1]}, {"atom": "As91", "isotope": "As-75", "isotropic": 464.8, "principal_values": [457.1, 464.8, 472.6]}, {"atom": "As89", "isotope": "As-75", "isotropic": 206.2, "principal_values": [195.9, 199.7, 223.0]}], "localised_orbitals": [{"eV": 1.51, "spin": "up", "filling": 1.0, "share_on_the_near_atoms": 0.6, "largest_shares": {"Ga100": 0.14, "Ga99": 0.09, "H258": 0.07, "As91": 0.05}}], "included_correction_for_periodic_images_eV": 0.04}, {"charge": "−2", "net_spin_moment_mu_B": 0, "atoms": [{"atom": "H258", "bonds_angstrom": {"Al172": 1.554}, "iao_charge": -0.24}, {"atom": "H259", "bonds_angstrom": {"Ga100": 1.539}, "iao_charge": -0.12}, {"atom": "Al172", "bonds_angstrom": {"H258": 1.554, "O109": 1.763, "O234": 1.812, "O116": 1.846}, "bond_angles_degrees": [89.7, 102.8, 111.3, 111.7, 115.6, 121.7], "iao_charge": 1.11, "iao_charge_in_the_clean_stack": 1.33}, {"atom": "Ga99", "bonds_angstrom": {"O111": 1.891, "Ga102": 2.421, "As89": 2.433, "As96": 2.498}, "bond_angles_degrees": [98.7, 100.2, 106.2, 109.4, 111.3, 127.7], "iao_charge": 0.31, "iao_charge_in_the_clean_stack": 0.68}, {"atom": "Ga100", "bonds_angstrom": {"H259": 1.539, "O112": 1.856, "As92": 2.392, "As91": 2.702}, "bond_angles_degrees": [98.3, 102.8, 104.2, 107.7, 116.2, 125.3], "iao_charge": 0.49, "iao_charge_in_the_clean_stack": 0.82}, {"atom": "O222", "bonds_angstrom": {"Al215": 1.723, "Al201": 1.736}, "bond_angles_degrees": [135.9], "iao_charge": -0.95}, {"atom": "Ga102", "bonds_angstrom": {"O114": 1.838, "As93": 2.405, "Ga99": 2.421, "As94": 2.486}, "bond_angles_degrees": [96.1, 105.2, 109.0, 113.3, 114.8, 117.4], "iao_charge": 0.25, "iao_charge_in_the_clean_stack": 0.65}, {"atom": "O105", "bonds_angstrom": {"Al200": 1.812, "Ga101": 1.909, "Al175": 1.912}, "bond_angles_degrees": [88.0, 92.2, 151.5]}], "distances_across_the_defect_angstrom": {"Al172–Ga100": 3.88, "Al172–Ga99": 4.19, "Ga99–Ga100": 4.57}, "new_bonds_angstrom": {"Ga99–Ga102": 2.42, "Ga100–H259": 1.54, "O105–Al175": 1.91, "Al172–H258": 1.55}, "broken_bonds_angstrom": {"Ga100–O222": 3.15, "Ga102–O105": 3.76, "O160–Al217": 2.73, "Al201–O251": 2.59}, "largest_move_of_a_host_atom_angstrom": {"within 5 Å": 1.1, "beyond": 1.07}, "included_correction_for_periodic_images_eV": 0.2}], "hydrogen's_vibrations_in_r²SCAN": {"charge": "+2", "stretches_with_only_that_bond's_atoms_moving_per_cm": [{"bond": "O116–H258", "length_angstrom": 0.979, "with_H": {"harmonic": 3476, "anharmonic_fundamental": 3221}, "with_D": {"harmonic": 2531, "anharmonic_fundamental": 2397}}], "harmonic_modes_of_its_H_with_all_other_atoms_held_per_cm": [715, 788, 1106, 1127, 1541, 3370], "their_zero_point_energy_eV": {"H": 0.536, "D": 0.379}}, "higher_forms_with_the_passivant": {"charge +4": {"r²SCAN": [{"eV_higher": 0.37, "net_spin_moment_mu_B": 0, "new_bonds_angstrom": {"Ga99–O114": 1.94, "Ga100–O113": 1.93, "O112–H259": 0.97, "O116–H258": 0.98, "O140–Al203": 2.21, "Al159–O164": 2.01, "Al159–O256": 1.85, "O168–Al170": 1.88, "O168–Al215": 1.87, "O171–Al185": 1.99, "Al172–O206": 1.77, "Al172–O222": 2.07, "Al175–O251": 1.81, "Al200–O233": 2.18, "Al201–O234": 1.8}, "broken_bonds_angstrom": {"As92–Ga100": 3.4, "Ga104–O116": 3.44, "O112–Al137": 3.27, "O113–Al201": 3.32, "O114–Al200": 3.62, "Al159–O234": 3.47, "O160–Al217": 2.75, "O168–Al192": 3.13, "Al175–O233": 3.0, "Al180–O208": 2.35, "Al181–O211": 2.55, "O189–Al240": 3.23, "Al201–O251": 3.47, "O206–Al215": 2.89, "O237–Al247": 2.5, "Al247–O251": 2.58}}, {"eV_higher": 0.61, "net_spin_moment_mu_B": 0, "new_bonds_angstrom": {"Ga99–O114": 1.96, "Ga100–O113": 1.92, "O111–H259": 0.97, "O112–H258": 0.97, "O140–Al203": 2.2, "Al159–O164": 1.99, "Al159–O256": 1.86, "O168–Al170": 1.9, "O168–Al215": 1.95, "O171–Al185": 1.99, "Al172–O206": 1.77, "Al175–O251": 1.81, "O189–Al226": 1.84, "Al200–O233": 2.13}, "broken_bonds_angstrom": {"As92–Ga100": 3.36, "Ga104–O116": 2.3, "O111–Al167": 2.37, "O112–Al137": 3.24, "O113–Al201": 3.37, "O114–Al200": 3.74, "Al141–O214": 2.57, "Al146–O196": 2.34, "Al159–O234": 3.63, "O160–Al217": 2.83, "O168–Al192": 3.26, "Al175–O233": 3.0, "Al180–O208": 2.74, "Al181–O211": 2.53, "O189–Al240": 3.36, "Al201–O251": 3.48, "O206–Al215": 3.02}}, {"eV_higher": 1.46, "net_spin_moment_mu_B": 0, "new_bonds_angstrom": {"Ga99–O114": 1.94, "Ga100–O113": 2.0, "O112–Al175": 2.03, "O116–H259": 0.97, "O135–H258": 0.97, "O140–Al203": 2.19, "Al159–O164": 2.0, "Al159–O256": 1.87, "O168–Al170": 1.87, "O168–Al215": 1.85, "O171–Al185": 1.99, "Al172–O206": 1.78, "Al172–O222": 1.87, "Al175–O251": 1.84, "O189–Al226": 1.84, "Al200–O233": 2.08, "Al201–O234": 1.87}, "broken_bonds_angstrom": {"Ga100–O222": 3.33, "Ga104–O116": 3.2, "O112–Al137": 3.03, "O113–Al201": 3.52, "O114–Al200": 3.7, "Al141–O214": 2.62, "Al146–O196": 2.32, "Al159–O234": 3.73, "O160–Al217": 2.88, "O168–Al192": 3.04, "Al175–O233": 3.3, "Al180–O208": 2.61, "Al181–O211": 2.41, "O189–Al240": 3.21, "Al201–O251": 3.42, "O206–Al215": 2.98}}]}, "charge +2": {"r²SCAN": [{"eV_higher": 0.08, "net_spin_moment_mu_B": 0, "new_bonds_angstrom": {"Ga99–O114": 1.95, "O116–H258": 0.99, "O135–Al172": 1.96, "Al137–O227": 2.14, "Al172–O222": 1.77, "Al172–H259": 1.74, "Al246–O251": 1.8}, "broken_bonds_angstrom": {"Ga100–O222": 3.17, "O114–Al200": 3.1, "O116–Al172": 3.55, "O135–Al192": 2.5, "O140–Al180": 2.64, "Al141–O196": 2.55, "Al201–O251": 2.63, "O208–Al246": 3.15, "Al247–O251": 2.85}}, {"net_spin_moment_mu_B": 0, "new_bonds_angstrom": {"Ga99–O114": 1.96, "O109–H258": 0.99, "O135–Al172": 1.92, "Al172–O222": 1.77, "Al172–H259": 1.72}, "broken_bonds_angstrom": {"Ga100–O222": 3.09, "O109–Al215": 2.34, "O114–Al200": 3.17, "O116–Al172": 3.34, "O135–Al192": 2.39}}, {"eV_higher": 0.72, "net_spin_moment_mu_B": 0, "new_bonds_angstrom": {"Ga99–O114": 2.0, "Ga100–O113": 1.98, "O112–H259": 0.96, "O116–H258": 0.99, "O140–Al203": 2.17, "Al159–O164": 2.03, "Al159–O256": 1.86, "O168–Al170": 1.86, "O168–Al215": 1.88, "O171–Al185": 1.99, "Al172–O206": 1.79, "Al172–O222": 1.87, "Al200–O233": 2.12, "Al201–O234": 1.82}, "broken_bonds_angstrom": {"Ga100–O222": 3.27, "Ga104–O116": 3.93, "O112–Al137": 3.46, "O113–Al201": 3.39, "O114–Al200": 3.67, "Al159–O234": 3.43, "O160–Al217": 2.86, "O168–Al192": 3.11, "Al175–O233": 3.1, "Al180–O208": 2.33, "Al181–O211": 2.41, "O189–Al240": 3.18, "Al201–O251": 3.47, "O206–Al215": 2.92}}, {"eV_higher": 1.5, "net_spin_moment_mu_B": 0, "new_bonds_angstrom": {"O135–H259": 1.01, "Al137–O227": 2.09}, "broken_bonds_angstrom": {"Ga100–O222": 3.06, "O135–Al192": 2.82, "Al247–O251": 2.57}}, {"eV_higher": 1.62, "net_spin_moment_mu_B": 0, "new_bonds_angstrom": {"O135–H258": 0.97, "Al172–H259": 1.66}}, {"eV_higher": 1.74, "net_spin_moment_mu_B": 0, "new_bonds_angstrom": {"Ga99–Ga100": 2.57, "O109–H259": 0.97, "O112–Al150": 1.8, "O113–Al215": 1.84, "O140–Al203": 2.19, "Al159–O164": 2.03, "O171–Al185": 2.0, "Al172–O206": 1.78, "Al175–O242": 2.01, "O211–Al224": 2.15, "Al215–O237": 1.99, "O222–H258": 0.97, "O234–Al246": 1.89}, "broken_bonds_angstrom": {"Ga100–O112": 3.27, "Ga100–O222": 3.32, "O109–Al215": 3.24, "O113–Al201": 3.43, "O116–Al246": 2.72, "Al137–O211": 3.14, "Al141–O196": 2.86, "Al149–O160": 2.52, "Al150–O241": 2.48, "Al150–O255": 3.13, "Al159–O234": 3.13, "Al181–O242": 2.92, "O206–Al215": 4.59, "O208–Al240": 2.66, "O237–Al247": 3.13, "Al247–O251": 3.16}}, {"eV_higher": 1.77, "net_spin_moment_mu_B": 0, "new_bonds_angstrom": {"Ga99–Ga100": 2.81, "O112–Al150": 1.88, "O135–H258": 0.99, "O140–Al203": 2.22, "Al147–O211": 2.12, "Al159–O164": 1.99, "O171–Al185": 2.04, "Al172–O206": 1.75, "O211–Al224": 2.1, "O234–H259": 1.0}, "broken_bonds_angstrom": {"Ga100–O112": 2.97, "O110–Al192": 2.89, "O113–Al201": 2.65, "Al137–O211": 2.97, "Al141–O196": 2.56, "Al150–O255": 2.74, "Al159–O234": 3.64, "O206–Al215": 3.54, "O237–Al247": 2.7, "Al247–O251": 3.02}}, {"eV_higher": 1.88, "net_spin_moment_mu_B": 0, "new_bonds_angstrom": {"Ga99–Ga100": 2.65, "O112–Al150": 1.88, "O140–Al203": 2.24, "Al147–O211": 2.21, "Al159–O164": 1.96, "Al172–O206": 1.75, "O222–H259": 0.97, "O234–H258": 0.98}, "broken_bonds_angstrom": {"Ga100–O112": 2.95, "Ga100–O222": 3.17, "Al137–O211": 2.88, "Al150–O241": 2.51, "Al150–O255": 2.97, "Al159–O234": 3.79, "O206–Al215": 3.33, "Al247–O251": 2.84}}, {"eV_higher": 1.94, "net_spin_moment_mu_B": 0, "new_bonds_angstrom": {"O111–H258": 0.98, "Al172–H259": 1.68}, "broken_bonds_angstrom": {"O111–Al192": 2.51}}]}, "charge +1": {"r²SCAN": [{"eV_higher": 0.35, "net_spin_moment_mu_B": 1, "new_bonds_angstrom": {"Ga100–H259": 1.78, "O116–H258": 0.97, "Al172–O222": 1.77, "Al172–H259": 1.69}, "broken_bonds_angstrom": {"Ga100–O222": 3.09, "O116–Al172": 3.3}}, {"eV_higher": 0.73, "net_spin_moment_mu_B": 1, "new_bonds_angstrom": {"O135–H259": 0.98, "Al172–H258": 1.68}, "broken_bonds_angstrom": {"Ga100–O222": 2.88}}]}, "charge 0": {"HSE06": [{"eV_higher": 0.26, "net_spin_moment_mu_B": 0, "new_bonds_angstrom": {"Ga99–H258": 1.95, "Ga100–H258": 1.68, "Al172–H259": 1.59}, "broken_bonds_angstrom": {"Ga100–O222": 3.12}}], "r²SCAN": [{"eV_higher": 0.24, "net_spin_moment_mu_B": 0, "new_bonds_angstrom": {"Ga99–H258": 1.91, "Ga99–H259": 1.95, "Ga100–H259": 1.66, "Al172–H258": 1.59}, "broken_bonds_angstrom": {"Ga100–O222": 3.12}}, {"eV_higher": 0.37, "net_spin_moment_mu_B": 0, "new_bonds_angstrom": {"Ga99–Ga102": 2.4, "Ga100–H259": 1.69, "O105–Al175": 1.92, "O116–H258": 1.0, "Al147–O211": 2.04, "Al172–O222": 1.89, "Al172–H259": 1.81}, "broken_bonds_angstrom": {"Ga100–O222": 2.82, "Ga102–O105": 3.7, "Ga104–O116": 3.55, "O160–Al217": 2.63, "Al181–O211": 2.7}}, {"eV_higher": 0.52, "net_spin_moment_mu_B": 0, "new_bonds_angstrom": {"Ga99–H259": 1.55, "Ga100–H258": 1.84, "Al172–H258": 1.63}}, {"eV_higher": 0.86, "net_spin_moment_mu_B": 0, "new_bonds_angstrom": {"Ga100–H259": 1.59, "O116–H258": 0.98, "O135–Al172": 2.07, "Al172–H259": 1.75}, "broken_bonds_angstrom": {"Ga100–O222": 3.1, "O116–Al172": 3.38, "O135–Al192": 2.49}}, {"eV_higher": 1.0, "net_spin_moment_mu_B": 0, "new_bonds_angstrom": {"Ga98–H259": 1.84, "Ga99–H258": 1.86, "Al147–O211": 2.24, "Al172–O222": 1.99, "Al172–H258": 1.79, "Al192–H259": 1.65, "O234–Al246": 2.07}, "broken_bonds_angstrom": {"Ga100–O222": 3.2, "O110–Al192": 3.84, "O112–Al137": 2.69, "O113–Al201": 2.74, "Al181–O211": 2.9, "Al192–O255": 2.66, "Al201–O251": 2.89}}, {"eV_higher": 1.07, "net_spin_moment_mu_B": 0, "new_bonds_angstrom": {"Ga99–Ga100": 2.73, "Ga99–H258": 1.93, "O135–H259": 1.0, "Al137–O227": 2.28, "Al172–H258": 1.57}, "broken_bonds_angstrom": {"Ga100–O222": 3.24, "O135–Al192": 2.75, "O160–Al217": 2.53}}, {"eV_higher": 1.38, "net_spin_moment_mu_B": 0, "new_bonds_angstrom": {"Ga99–O116": 1.97, "Ga99–Al172": 2.5, "Ga100–Al172": 2.49, "O109–H258": 0.96, "O111–H259": 1.0, "O135–Al172": 1.95}, "broken_bonds_angstrom": {"As89–Ga99": 3.88, "Ga99–O111": 2.41, "Ga100–O222": 2.98, "O109–Al172": 2.6, "O116–Al172": 3.58}}, {"eV_higher": 2.24, "net_spin_moment_mu_B": 0, "new_bonds_angstrom": {"Ga99–O116": 2.06, "Ga99–Al172": 2.54, "Ga100–Al172": 2.63, "O109–H259": 0.97, "Al172–O222": 1.85}, "broken_bonds_angstrom": {"As89–Ga99": 3.51, "Ga100–O222": 2.98, "O116–Al172": 3.23}}, {"eV_higher": 2.27, "net_spin_moment_mu_B": 0, "new_bonds_angstrom": {"As91–Al172": 2.6, "Ga99–Al172": 2.77, "Ga100–Al172": 2.39, "O116–H259": 0.98, "Al172–O222": 1.92, "O234–H258": 0.99}, "broken_bonds_angstrom": {"As91–Ga100": 3.27, "Ga100–O222": 3.06, "O116–Al172": 3.57, "Al172–O234": 2.95}}, {"eV_higher": 2.56, "net_spin_moment_mu_B": 0, "new_bonds_angstrom": {"As91–Al172": 2.57, "Ga99–O116": 1.96, "Ga99–Al172": 2.58, "Ga100–Al172": 2.4, "O111–H258": 1.0, "O234–H259": 0.97}, "broken_bonds_angstrom": {"As89–Ga99": 3.83, "As91–Ga100": 3.31, "Ga100–O222": 3.09, "O116–Al172": 3.78, "Al172–O234": 3.04}}]}, "charge −1": {"HSE06": [{"eV_higher": 0.17, "net_spin_moment_mu_B": 1, "new_bonds_angstrom": {"Ga99–H259": 1.76, "Ga100–H259": 1.76, "Al172–O222": 1.85, "Al172–H258": 1.58}, "broken_bonds_angstrom": {"Ga100–O222": 3.16, "O116–Al172": 2.88}}], "r²SCAN": [{"eV_higher": 0.2, "net_spin_moment_mu_B": 1, "new_bonds_angstrom": {"Ga99–H259": 1.77, "Ga100–H259": 1.74, "Al172–O222": 1.85, "Al172–H258": 1.58}, "broken_bonds_angstrom": {"Ga100–O222": 3.17, "O116–Al172": 2.86}}, {"net_spin_moment_mu_B": 1, "new_bonds_angstrom": {"Ga99–Ga102": 2.77, "Ga100–H259": 1.54, "O105–Al175": 1.95, "Al172–H258": 1.56}, "broken_bonds_angstrom": {"Ga100–O222": 3.14, "Ga102–O105": 3.61, "O160–Al217": 2.72, "Al201–O251": 2.58}}]}, "charge −2": {"r²SCAN": [{"eV_higher": 0.77, "net_spin_moment_mu_B": 0, "new_bonds_angstrom": {"Ga99–H259": 1.76, "Ga100–H259": 1.73, "Al172–H258": 1.56}, "broken_bonds_angstrom": {"Ga100–O222": 3.03}}, {"eV_higher": 0.86, "net_spin_moment_mu_B": 0, "new_bonds_angstrom": {"Ga99–H258": 1.74, "Ga99–H259": 1.65, "Ga100–Al172": 2.6, "Ga100–H259": 1.88, "Al172–O222": 1.86}, "broken_bonds_angstrom": {"As91–Ga100": 2.92, "Ga100–O222": 3.01, "O116–Al172": 3.22}}]}}, "run_times": ["r²SCAN relaxation in our DFT code (257 atoms): 99 s on 16 vCPUs (AMD EPYC).", "search of the defect's forms with the learned potential PET-MAD, 6 runs (256 to 258 atoms): 233 to 533 s each on 16 vCPUs (AMD EPYC, Intel Xeon).", "r²SCAN single point with a search for lower states in our DFT code (257 atoms): 109 s on 32 vCPUs (AMD EPYC).", "r²SCAN rough single points on the proposed forms in our DFT code, 23 runs (256 to 258 atoms): 64 to 355 s each on 16 vCPUs (AMD EPYC, AMD EPYC 9755, Intel Xeon, Intel Xeon 6975P-C).", "r²SCAN relaxation in our DFT code, 148 runs (256 to 258 atoms): 12 to 45 s each on one H100.", "relaxations with a learned potential, and not DFT, 26 runs (256 to 258 atoms): 5 to 22 s each on one shared H100.", "r²SCAN single point with a search for lower states in our DFT code, 20 runs (256 to 258 atoms): 14 to 25 s each on one H100.", "HSE06 relaxation in our DFT code (257 atoms): 25 s on one H200.", "HSE06 single point with a search for lower states in our DFT code (257 atoms): 46 s on one H200.", "HSE06 relaxation in our DFT code, 22 runs (256 to 258 atoms): 17 to 51 s each on one H100.", "HSE06 single point with a search for lower states in our DFT code, 15 runs (256 to 258 atoms): 48 to 69 s each on one H100.", "HISS single point with a search for lower states in our DFT code, 12 runs (256 to 258 atoms): 62 to 82 s each on one H100.", "HISS single point with a search for lower states in our DFT code (257 atoms): 120 s on one H200.", "TASK single point with a search for lower states in our DFT code, 12 runs (256 to 258 atoms): 14 to 23 s each on one H100.", "TASK single point with a search for lower states in our DFT code (257 atoms): 106 s on 32 vCPUs (AMD EPYC).", "r²SCAN displacements of hydrogen in our DFT code (258 atoms): 1,630 s on 16 vCPUs (AMD EPYC 9755)."]}